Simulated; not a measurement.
{"step": "AlH2Cl* → AlH2* + Cl*", "face": "IrAl(110)", "about": "Part of a network of reactions for the thermal atomic layer deposition of IrAl on itself. The slab was cut from the crystal at rev-vdW-DF2's lattice (a = 3.006 Å), and is 6.5 Å thick, with its lowest 50% of atoms held and Al and Ir outermost. In rev-vdW-DF2 it had the lowest surface energy, by only 1 to 3%, of 8 endings of 5 low-index faces that aren't polar, each in its smallest cell, at chemical potentials midway between those of the film's equilibria with its two neighbouring solids. In rev-vdW-DF2's tests of this slab with Cl, CO and an adatom, a finer k-mesh than the energies' moved an energy of adsorption by up to 0.04 eV (2.2%), a wider cell (where the site was the same) by 0.02 eV (1.0%), and more held layers by 0.08 eV (4.1%), where the percentages are of those energies' mean size.", "method": "Plane-wave PAW DFT in our DFT code. rev-vdW-DF2 made the structures and vibrations, from starts that learned potentials proposed, and r²SCAN+rVV10, optB88-vdW and RPBE are single points on those structures. optB88-vdW is close kin to rev-vdW-DF2, so their agreement shows little, and RPBE has no dispersion, so it binds large fragments too weakly. A star marks what is adsorbed. Each fragment is alone in its cell on a clean face, where a film that grows is crowded and rough. Energies are electronic, with no zero-point energy unless they say so. The slab is Al32Ir32, with its lowest 32 atoms held, in a cell of 1.02 nm² by 22.5 Å, with a dipole correction. Its k-mesh is 2×2 shifted for structures and 3×3 for energies, which are extrapolated from a Gaussian smearing of 0.2 eV. Each energy had a search for lower electronic states. rev-vdW-DF2's also tested for a magnet, and the other methods have spin only where it found one. Wavenumbers are with the slab held still, so by the reduced mass the stretch of a bond to one of its atoms is too low, by up to about half where that atom is much the lighter. Reactants and products are each at their lowest found, and apart, from runs that aren't among those timed here. Free molecules and solids were relaxed in rev-vdW-DF2 too, in cells and meshes of their own, and each method has one cutoff for them and the slab. Atoms count as bonded within 1.22 times the sum of their covalent radii plus 0.1 Å, and hollows of different stacking aren't told apart.", "search": "The learned potential PET-MAD began 18 scans and 40 guesses with the bonds half made, and refined the lowest, which it also tried at 24 other places. Another learned potential climbed from 32 copies of the lowest tops. A second search began from a low pose of AlH2Cl* that DFT had relaxed, and DFT also tried pulling that apart. DFT tried 3 of the lowest paths, and a lower one may exist. Moves between sites and conformers are taken to be faster than the step. One calculator jumped between all these structures, which is the likely cause of any warning on its trajectory's energy.", "known_errors": ["Against 15 barriers of small molecules on Ru, Rh, Ir and NiAl, derived from measurements (three are those of functionals that match molecular beams, one of them RPBE), the mean absolute error was 0.41 eV (46% of the mean size) in rev-vdW-DF2, 0.50 (55%) in r²SCAN+rVV10, 0.35 (39%) in optB88-vdW and 0.16 (18%) in RPBE. On average rev-vdW-DF2 put the 7 from the gas 0.56 eV (77%) too low, the 5 splittings on the surface 0.29 eV (31%) too low and the 3 recombinations 0.28 eV (22%) too high. In rev-vdW-DF2, 29 differences between them of over 0.2 eV (0.87 on average) were 58% off, and 86% had the right sign. So rev-vdW-DF2 missed our pass mark (0.2 eV and 25%, with differences under 50% off and 85% right in sign). RPBE met it. Trends between faces are barely tested. No measured case had a halogen, a precursor or a large ligand, or was on Mo or a silicide.", "In all 26 whole reactions that were checked against tabulated enthalpies (of metal halides, carbonyls and RuO₄), all four methods put the way from the gaseous precursor to the film too far uphill, by a mean 1.6 to 1.9 eV a molecule (47% to 57% of the mean size). Their spread doesn't show this error, and how it's shared among the steps is unknown.", "A random 162 steps were searched again on PET-MAD alone, about three times as hard and from another seed. In rev-vdW-DF2 its top was over 0.1 eV lower (about 14% of a typical barrier) in 24, and that much higher in 11. Only 10 of the lower ones were converged saddles that lead to the products, and those were at most 0.5 eV lower.", "As a test of the program alone, VASP made r²SCAN+rVV10 single points on the same structures for 1099 steps of smaller fragments without spin. Its barriers differed from our DFT code's by a mean 0.004 eV (0.6% of their mean size), and by at most 0.03."], "outcome": "The top is a saddle that was converged on DFT's forces, with a negative curvature along its mode. DFT relaxations from its two sides gave the structures before and after it. Those could stop at 0.05 eV/Å, so either may be a shelf and no true minimum.", "top_above_the_reactants_eV": {"rev-vdW-DF2": 0.84, "r²SCAN+rVV10": 1.0, "optB88-vdW": 0.78, "RPBE": 1.07, "range": "0.29 eV, 31% of their mean size (0.22 eV without RPBE)"}, "top_above_the_free_molecule_eV": {"rev-vdW-DF2": -2.76, "r²SCAN+rVV10": -3.21, "optB88-vdW": -2.62, "RPBE": -2.02, "range": "1.19 eV, 45% of their mean size (0.59 eV without RPBE)", "signs": "agree"}, "reaction_energy_eV": {"rev-vdW-DF2": 0.83, "r²SCAN+rVV10": 0.98, "optB88-vdW": 0.79, "RPBE": 1.06, "range": "0.27 eV, 30% of their mean size (0.19 eV without RPBE)", "signs": "agree"}, "rates": {"about": "By transition-state theory, at kT/h over the highest in free energy of the top and the two sides, with no tunnelling, diffusion or count of equivalent paths. Where two fragments meet, a constant is per site, and is to be multiplied by both coverages. The adsorbate's atoms vibrate harmonically on a rigid slab, with imaginary modes and those under 50 cm⁻¹ raised to that, which understates the entropy of what is loosely bound.", "°C": [200, 300, 400], "forward": {"rev-vdW-DF2_zero_point_change_to_the_top_eV": -0.01, "rev-vdW-DF2_prefactor_over_the_top_at_300_°C_per_s": "1.6e+12", "log10_rate_constant_per_s": {"rev-vdW-DF2": [3.3, 4.9, 6.0], "r²SCAN+rVV10": [1.6, 3.5, 4.8], "optB88-vdW": [4.0, 5.5, 6.5], "RPBE": [0.9, 2.9, 4.3], "range": [3.1, 2.6, 2.2], "range_without_RPBE": [2.4, 2.0, 1.7]}}, "backward": {"rev-vdW-DF2_zero_point_change_to_the_top_eV": 0.01, "rev-vdW-DF2_prefactor_over_the_top_at_300_°C_per_s": "1.4e+12", "log10_rate_constant_per_s": {"rev-vdW-DF2": [11.9, 11.9, 11.9], "r²SCAN+rVV10": [11.8, 11.9, 11.9], "optB88-vdW": [12.2, 12.2, 12.2], "RPBE": [11.9, 11.9, 11.9], "range": [0.4, 0.3, 0.3], "range_without_RPBE": [0.4, 0.3, 0.3]}}, "from_the_gas": {"about": "Of an ideal gas that is trapped at every collision, and then either leaves or takes this step, on 15 sites a nm².", "collisions_per_site_and_s_at_10_Pa": [10000.0, 9100.0, 8400.0], "log10_chance_per_collision": {"rev-vdW-DF2": [0.0, 0.0, 0.0], "r²SCAN+rVV10": [0.0, 0.0, 0.0], "optB88-vdW": [0.0, 0.0, 0.0], "RPBE": [0.0, 0.0, 0.0], "range": [0.0, 0.0, 0.0], "range_without_RPBE": [0.0, 0.0, 0.0]}}}, "in_rev-vdW-DF2": {"apart": {"AlH2Cl*": "Al to 2 Al and 2 Ir; H to 1 Ir (×2)", "AlH2*": "Al to 2 Al and 2 Ir; H to 1 Ir", "Cl*": "Cl to 2 Al and 1 Ir"}, "along_the_path": {"before": {"eV_against_the_top_on_the_structures_mesh": -0.3, "parting_Al1–Cl2_Å": 2.27, "bonded": "Al to 2 Al and 2 Ir; Cl to 1 Al; H to 1 Ir"}, "top": {"eV_against_the_top_on_the_structures_mesh": 0.0, "parting_Al1–Cl2_Å": 2.75, "bonded": "Al to 2 Al and 2 Ir; Cl to 1 Al; H to 1 Ir"}, "after": {"eV_against_the_top_on_the_structures_mesh": -0.05, "parting_Al1–Cl2_Å": 3.27, "bonded": "Al to 2 Al and 2 Ir; Cl to 1 Al and 1 Ir; H to 1 Ir"}}, "at_the_top": {"bonds_to_the_slab_Å": {"Al1–Ir(s)": [2.45, 2.56], "Al1–Al(s)": [2.78, 3.1], "Cl2–Al(s)": [2.4], "H4–Ir(s)": [1.64]}, "own_bonds_Å": {"Al1–Cl2": 2.75, "Al1–H3": 1.58}, "bader_charge_e": 0.39, "bader_charges_e": {"Al1": 2.02, "Cl2": -0.72, "H3": -0.67, "H4": -0.23}, "work_function_eV": {"clean": 5.22, "with_it": 5.22}, "d_band_centre_of_the_bonded_atoms_when_clean_eV": -1.69, "largest_move_of_a_slab_atom_Å": 0.17, "wavenumbers_cm-1": "94i 87 133 184 209 284 327 464 490 696 1907 1945", "structure_Å": "Al1 0.00 0.00 1.86; Cl2 1.79 -2.08 2.07; H3 -0.22 0.10 3.42; H4 -1.20 -1.61 1.50; Al(s) 1.57 -1.15 -0.12; Al(s) -2.03 1.33 -0.05; Ir(s) 0.61 1.27 -0.14; Ir(s) -1.18 -1.18 -0.09"}}, "notes": ["No barrier was sought between the gas and its adsorbed state."], "notes_on_the_results": {"doubts": ["AlH2* is 0.77 eV higher in rev-vdW-DF2 in the lowest pose found with no bond past the usual limit."]}, "run_times": ["a search for a fragment's poses with the learned potential PET-MAD (68 atoms): 187 s on 16 vCPUs (Intel Xeon).", "a search for a step's saddles with the learned potential PET-MAD, 2 runs (68 atoms): 679 to 772 s each on 16 vCPUs (AMD EPYC).", "rev-vdW-DF2 search for a saddle and its ends in our DFT code, with the learned potential PET-MAD choosing the steps, 4 runs (68 atoms): 220 to 355 s each on 16 vCPUs (AMD EPYC, Intel Xeon).", "rev-vdW-DF2 relaxation of a slab in our DFT code (64 atoms): 18 s on 16 vCPUs (AMD EPYC).", "rev-vdW-DF2 single point on a slab in our DFT code, with a search for lower electronic states, 3 runs (64 to 68 atoms): 18 to 173 s each on 16 vCPUs (AMD EPYC).", "r²SCAN+rVV10 single point on a slab in our DFT code, with a search for lower electronic states, 2 runs (64 to 68 atoms): 67 to 428 s each on 16 vCPUs (AMD EPYC, Intel Xeon).", "optB88-vdW single point on a slab in our DFT code, with a search for lower electronic states, 2 runs (64 to 68 atoms): 23 to 24 s each on 16 vCPUs (AMD EPYC).", "RPBE single point on a slab in our DFT code, with a search for lower electronic states, 2 runs (64 to 68 atoms): 18 to 61 s each on 16 vCPUs (AMD EPYC, Intel Xeon).", "searches for saddles and their ends with a learned potential, and not DFT (68 atoms): 5 s on one shared H100.", "rev-vdW-DF2 force constants of an adsorbate by finite differences in our DFT code (68 atoms): 255 s on 16 vCPUs (Intel Xeon)."]}